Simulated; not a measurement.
{"material": "amorphous Al₀.₉Si₀.₁O₁.₅₅ on GaAs", "family": "amorphous insulators on silicon, germanium and other cubic channels", "design": {"channel": "GaAs", "host": "Al", "guest": "Si", "share": 0.1, "nitrogen": 0}, "what": "one cell of amorphous Al₀.₉Si₀.₁O₁.₅₅", "formula": "Al44O76Si5", "method": "Quenched from the melt with the learned potential PET-MAD, which also gave the vibrations, and relaxed with its cell in r²SCAN (our DFT code). The gap with vibrations is from one snapshot, so its difference from the gap at rest is noisy. A gap is at Γ. It passes over one filled level for every 20 anions, and up to as many empty ones that are spread over fewer than ten atoms. Our DFT code is version 0.2.0, and VASP is version 6.6.1, in our patched build r10. PET-MAD gives forces in two ways, as the gradient of its energy and by a quicker direct prediction, which needn't agree with it. This cell was quenched with the gradient, and the glasses in the method's own check against measurements with the direct forces. The optical permittivity is from r²SCAN in VASP.", "check_against_measurements": {"summary": "This method failed its check, against internal photoemission from one group on 12 channels and photoemission from seven groups on silicon. Between channels, a change in the insulator's conduction edge over the channel's valence edge was 0.68 eV off (root mean square), where 0.5 was allowed and predicting no change gives 0.70. A change of insulator was 0.69 eV off for electrons, against 0.64, and 0.87 for holes, against 0.92. Without silica, both were about twice as far off as predicting no change. Against internal photoemission, the conduction edges of insulators other than silica lay 0.5 eV too low on silicon, on average, and 0.5 eV too high on germanium. Barriers for holes were 0.7 eV too high on average, and Al₂O₃'s and HfO₂'s on silicon 0.9 to 2.3 eV too high. Nine of the alloy channels weren't compared, SiGe among them. The channel's gap, which the barrier for electrons subtracts, is unchecked, as are the density, the permittivity and the bonds.", "properties": {}}, "caveats": ["By our own rule, a cell is partly crystallised if its cations' strongest Bragg peak is over half a perfect crystal's. Glassy ones have 0.15 to 0.4 of it, and some lie between.", "The hybrid's gaps of these glasses can miss those of real films by about 2 eV either way. Silica's is 9.9 eV against a measured 8.9 (Afanas'ev and Stesmans, 2000)."], "quench_ps": 13.8, "partly_crystallised": false, "density_g_cm3": 2.76, "optical_permittivity_zz": 2.531, "gap_ev": {"r2scan": 4.578, "hse06": 5.687, "dielectric_dependent_pbe0": 7.901, "dielectric_dependent_pbe0_with_vibrations": 7.637}, "cations": {"Al": {"anions_around": 4.432, "median_bond_angstrom": 1.8}, "Si": {"anions_around": 4.2, "median_bond_angstrom": 1.623}}, "largest_force_left_ev_angstrom": 0.033, "structure_from_learned_potential": {"lattice_angstrom": [[11.599, 0.0, 0.0], [0.0, 11.599, 0.0], [0.0, 0.0, 11.599]], "sites_fractional": [["O", 0.9341, 0.4624, 0.0461], ["O", 0.9533, 0.0494, 0.387], ["O", 0.2159, 0.9049, 0.046], ["O", 0.5009, 0.3316, 0.7473], ["Al", 0.1452, 0.6783, 0.357], ["O", 0.2225, 0.355, 0.0737], ["Al", 0.3344, 0.6309, 0.8048], ["O", 0.789, 0.6479, 0.0374], ["Al", 0.153, 0.0148, 0.9164], ["O", 0.0037, 0.6601, 0.4159], ["O", 0.6487, 0.8113, 0.1122], ["O", 0.5536, 0.1492, 0.6049], ["Al", 0.4045, 0.4372, 0.8117], ["O", 0.4844, 0.5733, 0.7766], ["Al", 0.202, 0.2672, 0.9406], ["O", 0.1161, 0.1293, 0.5486], ["Al", 0.0543, 0.2461, 0.765], ["Al", 0.1866, 0.7681, 0.102], ["Al", 0.4532, 0.9567, 0.8625], ["Al", 0.6835, 0.1697, 0.3809], ["Al", 0.5421, 0.7062, 0.7888], ["Si", 0.9958, 0.1218, 0.1135], ["Al", 0.8119, 0.3351, 0.5064], ["Al", 0.2602, 0.8687, 0.7546], ["O", 0.111, 0.9091, 0.8009], ["Al", 0.0496, 0.0168, 0.4917], ["Al", 0.6501, 0.1138, 0.9207], ["O", 0.1462, 0.3114, 0.6685], ["Al", 0.0311, 0.5089, 0.4437], ["O", 0.9018, 0.2219, 0.0747], ["O", 0.5138, 0.9508, 0.2523], ["Al", 0.2294, 0.2052, 0.5898], ["O", 0.8681, 0.8062, 0.78], ["O", 0.0307, 0.0391, 0.01], ["O", 0.7251, 0.3479, 0.6379], ["O", 0.0748, 0.3478, 0.8825], ["Al", 0.9919, 0.8741, 0.7171], ["Al", 0.6809, 0.3696, 0.2569], ["O", 0.8405, 0.5971, 0.273], ["O", 0.7631, 0.7652, 0.4675], ["O", 0.5536, 0.8881, 0.4732], ["O", 0.6592, 0.9629, 0.8406], ["Al", 0.5743, 0.9369, 0.1145], ["Al", 0.7223, 0.8312, 0.801], ["O", 0.2306, 0.723, 0.4866], ["O", 0.356, 0.1106, 0.4669], ["O", 0.292, 0.3255, 0.5173], ["O", 0.3142, 0.3054, 0.294], ["O", 0.491, 0.969, 0.7071], ["O", 0.4522, 0.9497, 0.0225], ["O", 0.3398, 0.5303, 0.9236], ["Al", 0.242, 0.2206, 0.1731], ["Al", 0.4212, 0.0493, 0.331], ["O", 0.7072, 0.1604, 0.7787], ["O", 0.5985, 0.5735, 0.505], ["O", 0.8883, 0.8477, 0.2908], ["O", 0.5628, 0.4694, 0.2912], ["O", 0.6422, 0.7575, 0.6851], ["O", 0.302, 0.979, 0.8511], ["Si", 0.256, 0.8657, 0.4781], ["O", 0.3302, 0.3096, 0.8683], ["Al", 0.2625, 0.5082, 0.0525], ["Al", 0.9144, 0.6593, 0.7225], ["Si", 0.8684, 0.9817, 0.3055], ["O", 0.844, 0.3756, 0.868], ["Al", 0.4026, 0.2595, 0.4232], ["O", 0.936, 0.4034, 0.4715], ["O", 0.2984, 0.9152, 0.6053], ["Al", 0.2917, 0.4586, 0.3084], ["O", 0.1386, 0.1506, 0.8424], ["O", 0.384, 0.5166, 0.413], ["O", 0.5104, 0.36, 0.4951], ["O", 0.3516, 0.8982, 0.3825], ["O", 0.1234, 0.5307, 0.5672], ["O", 0.7073, 0.3378, 0.4002], ["O", 0.3497, 0.5233, 0.1801], ["Si", 0.6611, 0.6971, 0.0376], ["O", 0.1299, 0.9042, 0.4459], ["Al", 0.5782, 0.301, 0.6207], ["Al", 0.9759, 0.4615, 0.9008], ["Al", 0.4138, 0.0455, 0.5995], ["Al", 0.4155, 0.2096, 0.7972], ["O", 0.9912, 0.5773, 0.8149], ["O", 0.7478, 0.4223, 0.1354], ["O", 0.154, 0.5204, 0.341], ["Al", 0.8688, 0.7153, 0.358], ["Al", 0.6241, 0.0472, 0.7031], ["O", 0.3365, 0.1495, 0.6836], ["Al", 0.699, 0.9071, 0.4822], ["O", 0.8797, 0.0509, 0.1807], ["O", 0.5019, 0.1147, 0.8758], ["Al", 0.8221, 0.3451, 0.0204], ["O", 0.7367, 0.0076, 0.3635], ["O", 0.0962, 0.1739, 0.1916], ["O", 0.1807, 0.6355, 0.0406], ["Al", 0.7918, 0.2855, 0.7613], ["Al", 0.841, 0.5482, 0.1336], ["O", 0.5624, 0.6049, 0.0719], ["Al", 0.7631, 0.1473, 0.1148], ["O", 0.7346, 0.9861, 0.613], ["O", 0.3019, 0.5003, 0.7122], ["Al", 0.4889, 0.8321, 0.3493], ["O", 0.4143, 0.7853, 0.8234], ["O", 0.9152, 0.2068, 0.7075], ["Si", 0.5186, 0.49, 0.4314], ["O", 0.3308, 0.0881, 0.2141], ["Al", 0.4908, 0.5844, 0.2012], ["O", 0.1776, 0.7642, 0.2464], ["O", 0.5253, 0.169, 0.3617], ["O", 0.8131, 0.5983, 0.6363], ["Al", 0.2233, 0.4261, 0.6125], ["O", 0.6448, 0.7359, 0.8981], ["O", 0.9583, 0.9816, 0.6159], ["Al", 0.3216, 0.0118, 0.0798], ["Al", 0.1498, 0.6723, 0.6127], ["O", 0.4899, 0.6998, 0.2921], ["O", 0.7066, 0.2155, 0.2344], ["O", 0.7095, 0.2367, 0.994], ["Al", 0.8532, 0.0922, 0.6126], ["O", 0.2563, 0.1405, 0.0242], ["O", 0.6681, 0.042, 0.0597], ["O", 0.2332, 0.7175, 0.7304], ["O", 0.7956, 0.1793, 0.5028], ["O", 0.0217, 0.7434, 0.6439], ["Al", 0.6992, 0.6645, 0.5705]]}, "structure_after_r2scan": {"lattice_angstrom": [[11.922, -0.108, -0.146], [-0.108, 11.089, -0.388], [-0.146, -0.388, 11.594]], "sites_fractional": [["O", 0.9497, 0.4784, 0.0469], ["O", 0.9252, 0.0459, 0.4229], ["O", 0.202, 0.8957, 0.0373], ["O", 0.4926, 0.3082, 0.7509], ["Al", 0.1335, 0.693, 0.3638], ["O", 0.218, 0.3485, 0.064], ["Al", 0.3502, 0.6263, 0.8127], ["O", 0.8013, 0.6825, 0.0602], ["Al", 0.1091, 0.0184, 0.943], ["O", 0.9972, 0.6455, 0.408], ["O", 0.6512, 0.832, 0.1293], ["O", 0.5704, 0.1371, 0.595], ["Al", 0.4005, 0.4173, 0.813], ["O", 0.4899, 0.5493, 0.7775], ["Al", 0.1913, 0.259, 0.9267], ["O", 0.1615, 0.0868, 0.4748], ["Al", 0.0476, 0.2375, 0.7485], ["Al", 0.1796, 0.758, 0.0964], ["Al", 0.4593, 0.9355, 0.8516], ["Al", 0.6667, 0.2434, 0.385], ["Al", 0.5607, 0.6823, 0.7965], ["Si", 0.9823, 0.1267, 0.1362], ["Al", 0.8064, 0.3947, 0.5304], ["Al", 0.2254, 0.8712, 0.78], ["O", 0.0884, 0.9014, 0.8286], ["Al", 0.0517, 0.9945, 0.4849], ["Al", 0.6473, 0.1148, 0.9275], ["O", 0.1492, 0.2627, 0.6487], ["Al", 0.0426, 0.4958, 0.441], ["O", 0.9041, 0.2384, 0.1041], ["O", 0.49, 0.9624, 0.262], ["Al", 0.2535, 0.1741, 0.5556], ["O", 0.8691, 0.8012, 0.7617], ["O", 0.9944, 0.0293, 0.0301], ["O", 0.7223, 0.367, 0.6593], ["O", 0.0893, 0.3604, 0.8578], ["Al", 0.9919, 0.8775, 0.7121], ["Al", 0.7211, 0.439, 0.2603], ["O", 0.8194, 0.5781, 0.2773], ["O", 0.7606, 0.7645, 0.4685], ["O", 0.5513, 0.9132, 0.4799], ["O", 0.682, 0.9678, 0.843], ["Al", 0.5595, 0.9467, 0.1265], ["Al", 0.7356, 0.8257, 0.8135], ["O", 0.2276, 0.7047, 0.5027], ["O", 0.3852, 0.1287, 0.4414], ["O", 0.2974, 0.3233, 0.5243], ["O", 0.298, 0.3036, 0.2878], ["O", 0.5061, 0.958, 0.7008], ["O", 0.4528, 0.9333, 0.0181], ["O", 0.3543, 0.5219, 0.9302], ["Al", 0.2315, 0.2172, 0.164], ["Al", 0.4289, 0.1028, 0.2945], ["O", 0.6939, 0.174, 0.7835], ["O", 0.5821, 0.5971, 0.5096], ["O", 0.8962, 0.8394, 0.2971], ["O", 0.5806, 0.4966, 0.2825], ["O", 0.6574, 0.7404, 0.698], ["O", 0.3132, 0.9724, 0.8606], ["Si", 0.2336, 0.8554, 0.5076], ["O", 0.3193, 0.2807, 0.8547], ["Al", 0.2673, 0.5021, 0.0474], ["Al", 0.9156, 0.6498, 0.7018], ["Si", 0.8544, 0.9758, 0.3123], ["O", 0.8644, 0.3631, 0.8731], ["Al", 0.4034, 0.2984, 0.4208], ["O", 0.9348, 0.4002, 0.465], ["O", 0.2139, 0.9043, 0.637], ["Al", 0.2946, 0.4637, 0.3016], ["O", 0.0969, 0.1395, 0.8462], ["O", 0.4135, 0.468, 0.3977], ["O", 0.5331, 0.3551, 0.5097], ["O", 0.3507, 0.9, 0.4594], ["O", 0.1198, 0.5111, 0.5781], ["O", 0.6997, 0.4168, 0.4181], ["O", 0.3526, 0.5262, 0.177], ["Si", 0.6698, 0.7113, 0.0519], ["O", 0.1147, 0.8598, 0.4326], ["Al", 0.5856, 0.2931, 0.6375], ["Al", 0.9881, 0.4662, 0.9007], ["Al", 0.4531, 0.0284, 0.5627], ["Al", 0.4107, 0.1768, 0.7866], ["O", 0.9721, 0.5729, 0.8062], ["O", 0.7537, 0.4411, 0.1123], ["O", 0.1624, 0.5214, 0.3473], ["Al", 0.8659, 0.7068, 0.3662], ["Al", 0.6395, 0.0417, 0.6996], ["O", 0.3506, 0.1134, 0.6548], ["Al", 0.6948, 0.9115, 0.4735], ["O", 0.871, 0.0624, 0.2045], ["O", 0.5017, 0.1035, 0.8818], ["Al", 0.8358, 0.3462, 0.0205], ["O", 0.7265, 0.9865, 0.3503], ["O", 0.0944, 0.1698, 0.2043], ["O", 0.1752, 0.6194, 0.0245], ["Al", 0.7953, 0.2827, 0.7599], ["Al", 0.8513, 0.5628, 0.1256], ["O", 0.5732, 0.6148, 0.0797], ["Al", 0.756, 0.168, 0.1353], ["O", 0.7497, 0.9958, 0.5994], ["O", 0.2966, 0.4879, 0.7219], ["Al", 0.4634, 0.8522, 0.3649], ["O", 0.4418, 0.7683, 0.8289], ["O", 0.9094, 0.2149, 0.6818], ["Si", 0.553, 0.4798, 0.4269], ["O", 0.3391, 0.0993, 0.1726], ["Al", 0.4923, 0.5949, 0.2013], ["O", 0.1755, 0.7488, 0.2394], ["O", 0.5268, 0.2237, 0.3252], ["O", 0.8186, 0.5753, 0.6004], ["Al", 0.2141, 0.4019, 0.6238], ["O", 0.6612, 0.7316, 0.9087], ["O", 0.9769, 0.992, 0.6172], ["Al", 0.3184, 0.0032, 0.0357], ["Al", 0.1585, 0.6589, 0.6312], ["O", 0.4665, 0.7158, 0.2951], ["O", 0.7304, 0.2697, 0.2533], ["O", 0.727, 0.233, 0.9988], ["Al", 0.8581, 0.1049, 0.5621], ["O", 0.2185, 0.1251, 0.011], ["O", 0.6456, 0.0652, 0.0836], ["O", 0.2357, 0.7108, 0.7588], ["O", 0.7728, 0.2178, 0.4914], ["O", 0.029, 0.7337, 0.6433], ["Al", 0.7015, 0.6642, 0.5683]]}, "run_times": ["r²SCAN and HSE06 on the channel's crystal in our DFT code (8 atoms): 46 s on 16 vCPUs (Intel Xeon).", "melt and quench of the insulator on the channel with PET-MAD, 10 runs (253 atoms): 707 to 1,583 s each on 16 vCPUs (Intel Xeon).", "r²SCAN relaxation of the stack in our DFT code, 10 runs (253 atoms): 194 to 697 s each on 16 vCPUs (Intel Xeon).", "melt, quench and vibrations of the glass with PET-MAD, on its energy's gradient, 6 runs (125 atoms): 4,463 to 4,611 s each on 4 vCPUs (AMD EPYC).", "r²SCAN relaxation of the glass in our DFT code, 6 runs (125 atoms): 143 to 1,448 s each on 16 vCPUs (AMD EPYC, Intel Xeon).", "levels of the glass in our DFT code, once with HSE06 and twice with dielectric-dependent PBE0, 6 runs (125 atoms): 157 to 767 s each on 16 vCPUs (AMD EPYC, Intel Xeon)."]}